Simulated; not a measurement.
{"formula": "Hf5NbMn6", "space_group": "Immm", "property": "relaxed structure and formation energy", "method": {"name": "r²SCAN", "program": "dft", "known_error": "On magnetic metals in our tests, it missed measured formation enthalpies by 0.08 eV per atom and volumes by 2% on average. Its competing phases and elements may have used any of our builds. Put on one zero, their energies agreed within 0.13 meV per atom in nine of ten, but about one magnetic run in fifty ended in another state."}, "notes": ["A learned potential took the relaxation's first steps, and DFT finished it. No distortion of lower symmetry was looked for, except any that an order of spins or orbitals brings, so the crystal may be unstable against one.", "The values with spin–orbit coupling rest on a further run, with no atom moved and the spins started along c. All the others leave it out.", "The hull is built from a list of measured and predicted phases of these elements, in the same method. Most of those were relaxed by a learned potential and then loosely by DFT, which in a few left the potential's cell as it was.", "In our tests the cohesive energies of 22 transition metals missed by 0.4 eV per atom on average, and a compound carries its elements' errors in proportion.", "The states at the Fermi level are averaged over about 0.1 eV.", "A label such as Hf1 counts that element's sites, in the structure's order.", "The formation energy is relative to hcp Hf, bcc Nb and antiferromagnetic δ-Mn (lower in r²SCAN than its usual form).", "Our list of phases has no other structure of this formula, so none was compared.", "r²SCAN can give a metal moments that are too large, or that the real one lacks, and can choose the wrong order.", "r²SCAN's large moments on Mn made several metals' volumes over 5% too large in our tests."], "structure": {"cell": {"a": 4.632, "b": 6.692, "c": 13.737}, "sites": [["Hf", "2a", 0, 0, 0], ["Hf", "4i", 0, 0, 0.3164], ["Hf", "4j", 0.5, 0, 0.1609], ["Nb", "2d", 0.5, 0, 0.5], ["Mn", "4h", 0, 0.2241, 0.5], ["Mn", "8l", 0, 0.2796, 0.1529]], "relaxed_in": "r²SCAN", "before_relaxation": {"source": "a guess, made by putting other elements into a known structure and scaling its cell", "space_group": "Immm", "cell": {"a": 4.489, "b": 6.359, "c": 13.486}, "sites": [["Hf", "2a", 0, 0, 0], ["Hf", "4i", 0, 0, 0.3326], ["Hf", "4j", 0.5, 0, 0.1663], ["Nb", "2d", 0.5, 0, 0.5], ["Mn", "4h", 0, 0.2446, 0.5], ["Mn", "8l", 0, 0.2527, 0.1646]]}}, "values": {"formation_energy_eV_per_atom": -0.021, "energy_above_hull_meV_per_atom": 123, "cohesive_energy_eV_per_atom": 4.82, "band_gap_eV": 0.0, "states_at_fermi_level_per_eV_per_atom": 0.85, "unenhanced_sommerfeld_coefficient_mJ_per_K2_per_mol_of_atoms": 1.99, "density_g_per_cm3": 10.26, "volume_Å3_per_atom": 17.74, "magnetic_order": "ferrimagnetic", "kind_of_order_is_decided_in_this_method": true, "net_moment_μB_per_formula_unit": 14.92, "formation_energy_with_spin_orbit_eV_per_atom": -0.027, "band_gap_with_spin_orbit_eV": 0.0, "states_at_fermi_level_with_spin_orbit_per_eV_per_atom": 0.88, "dimensions_of_bonding": 3, "is_polar": false, "nearest_neighbours_Å": {"Nb–Mn": 2.57, "Hf–Mn": 2.78}, "neighbours": {"Hf1": "8 Mn (4 at 2.81 and 4 at 2.96 Å), 4 Hf at 3.20 Å and 2 Nb at 3.35 Å", "Hf2": "8 Mn (4 at 2.78, 2 at 2.92 and 2 at 2.93 Å), 4 Hf (2 at 3.15 and 2 at 3.36 Å) and 2 Nb at 3.42 Å", "Hf3": "8 Mn (2 at 2.88, 2 at 2.95 and 4 at 2.98 Å) and 6 Hf (2 at 3.15, 2 at 3.20 and 2 at 3.36 Å)", "Nb": "8 Mn (4 at 2.57 and 4 at 2.76 Å) and 6 Hf (2 at 3.35 and 4 at 3.42 Å)", "Mn1": "2 Nb at 2.76 Å, 6 Hf (2 at 2.88, 2 at 2.93 and 2 at 2.96 Å) and 5 Mn (1 at 3.00 and 4 at 3.13 Å)", "Mn2": "1 Nb at 2.57 Å, 7 Hf at 2.78 to 2.98 Å and 3 Mn (1 at 2.95 and 2 at 3.13 Å)"}, "lowest_mixture_of_other_formulas": [{"formula": "HfMn2", "space_group": "P6_3/mmc", "share_of_atoms": 0.75, "formation_energy_eV_per_atom": -0.192, "structure_is_from": "the Materials Project"}, {"formula": "Hf", "share_of_atoms": 0.167}, {"formula": "Nb", "share_of_atoms": 0.083}], "energy_above_that_mixture_meV_per_atom": 123}, "run_times": {"relaxation_and_ground_state": ["The learned potential PET-OMat, first guess at the structure, which DFT may not use (12 atoms): 9 s on 4 vCPUs (AMD EPYC).", "r²SCAN single point, 2 runs (12 atoms, spin-polarised): 2.4 min (192 k-points, light settings) and 9.9 min (48 k-points) on 4 vCPUs (Intel Xeon).", "r²SCAN single point, 8 runs (12 atoms, spin-polarised, light settings): from 21 s (192 k-points) to 8.1 min (243 k-points) on 16 vCPUs, summing to 23 min.", "r²SCAN relaxation, 7 runs: from 20 s (12 atoms, 192 k-points, 6 steps) to 2.7 min (24 atoms, 120 k-points, spin-polarised, 6 steps) on 16 vCPUs, summing to 8.6 min.", "r²SCAN single point, 4 runs (12 atoms, light settings): from 29 s (243 k-points) to 2.1 min (192 k-points, spin-polarised) on 4 vCPUs (Intel Xeon), summing to 5.3 min.", "r²SCAN single point, 43 runs (spin-polarised): from 11 s (12 atoms, 324 k-points, light settings) to 4.2 min (24 atoms, 240 k-points) on 16 vCPUs, summing to 41 min.", "r²SCAN single point with band energies (12 atoms, 432 k-points, bands at 175 k-points, spin-polarised): 33 s on 16 vCPUs (AMD EPYC).", "r²SCAN single point with density of states (12 atoms, 135 k-points, 1,080-point k-mesh for the density of states, spin-polarised): 53 s on 16 vCPUs (Intel Xeon).", "r²SCAN+SOC single point with density of states (12 atoms, 135 k-points, 1,080-point k-mesh for the density of states): 3.2 min on 16 vCPUs (Intel Xeon).", "Together these used 22 vCPU-hours."]}}